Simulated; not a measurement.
{"formula": "V4O5F7", "space_group": "P1", "property": "refractive index and optical absorption", "method": {"name": "r²SCAN+U by independent particles, moved to HSE06's gap, without excitons, local fields, phonons or spin–orbit coupling", "program": "dft", "known_error": "We have no test on magnets, and in our tests on 54 other crystals with direct gaps over 1.2 eV, it missed the refractive index measured below the gap by 3% on average."}, "notes": ["In a magnet one shift for all transitions is crude, and those within an ion's own shell, which colour many such crystals, are missing.", "The onsets share the error of HSE06's gap. In our tests on seven magnetic oxides of Ti or V, HSE06's gap was 0.9 to 2.2 eV wider than the measured one.", "The remaining notes are on the crystal's structure and ground state.", "In our tests on five chlorides and bromides, the gap in r²SCAN with a U was up to 1.5 eV too narrow. We have tested no fluoride, whose gap may be several eV too narrow.", "r²SCAN+U can choose the wrong magnetic order, or give one to a crystal that really has none.", "A U can give moments to a compound with one d electron that really has none, as it does the metal SrVO₃, and VO₂, whose ions really pair."], "caution": "The crystal's structure or ground state is in some doubt; see the notes after the results.", "values": {"refractive_index_at_long_wavelengths": 1.89, "electronic_permittivity": 3.56, "refractive_index_at_589_nm": 1.94, "refractive_index_at_589_nm_by_polarisation": {"at 31° from c": 1.9, "at 17° from a": 1.93, "at 29° from b": 1.99}, "birefringence_at_long_wavelengths": 0.088, "birefringence_at_589_nm": 0.09, "abbe_number": 20, "onset_of_direct_absorption_at_1_per_μm_eV": 3.16, "onset_above_band_gap_eV": 0.11, "onset_of_direct_absorption_at_10_per_μm_eV": 3.69, "direct_absorption_at_589_nm_per_μm": 0, "efficiency_of_an_ideal_solar_cell_0.5_μm_thick_by_direct_absorption_percent": 2.4}, "structure": {"cell": {"a": 5.125, "b": 5.328, "c": 7.307, "alpha": 87.17, "beta": 89.88, "gamma": 89.87}, "sites": [["V", "1a", 0, 0, 0], ["V", "1a", -0.0008, 0.0667, 0.5123], ["V", "1a", 0.49, 0.492, 0.0159], ["V", "1a", 0.5014, 0.5771, 0.5255], ["O", "1a", 0.2426, 0.818, 0.9597], ["O", "1a", 0.2401, 0.2462, 0.5539], ["O", "1a", 0.5522, 0.543, 0.748], ["O", "1a", 0.6691, 0.2449, 0.0458], ["O", "1a", 0.6722, 0.8219, 0.4626], ["F", "1a", 0.0607, 0.0382, 0.2559], ["F", "1a", 0.1653, 0.3234, 0.9561], ["F", "1a", 0.1728, 0.7406, 0.5505], ["F", "1a", 0.3682, 0.5307, 0.2641], ["F", "1a", 0.7419, 0.329, 0.4532], ["F", "1a", 0.7473, 0.7435, 0.0671], ["F", "1a", 0.8544, 0.0291, 0.7557]], "relaxed_in": "r²SCAN+U (U = 1 eV on V)", "starting_structure": "a calculated one from the Materials Project"}, "ground_state": {"method": "r²SCAN+U", "program": "dft", "energy_above_hull_meV_per_atom": 30, "magnetic_order": "antiferromagnetic", "kind_of_order_is_decided_in_this_method": false}, "notes_on_the_results": {"notes": ["Every transition is moved up by 1.54 eV, which makes the least direct gap 3.13 eV, as in HSE06. The band gap in HSE06 is 3.05 eV, and without phonons nothing is absorbed between the two.", "The transition across r²SCAN+U's least direct gap is forbidden or nearly so: its Kane energy 2|p|²/m is under 0.01 eV. No transition at that point up to 3.0 eV higher has a mean Kane energy of 1 eV.", "Some polarisation reaches 1 per μm at 3.13 eV, and at 3.65 eV all of them do, a spread of 0.52 eV. The first polarisation lies at 8° from c and the last at 43° from b, 69° apart. In between, the strongest absorption falls back to 1.5 per μm, at 3.40 eV.", "Up to 10 eV, the mean ε₂, smoothed by 0.1 eV, has peaks of 1.0 at 3.8 eV, 5.0 at 6.3 eV and 4.2 at 7.3 eV.", "Sunlight (AM1.5G) offers 1.6 mA/cm² above the band gap of 3.05 eV, of which a film 500 nm thick on a mirror, with no reflection at its front, absorbs 1.0 by direct transitions. With only the radiative loss of a perfect absorber with that gap, a film's efficiency would be 2.4%.", "The remaining notes are on the crystal's structure and ground state.", "Another structure of this formula, one from the Materials Project in space group P1 too but with its atoms arranged differently, lies 24 meV per atom below the crystal.", "The magnetic order is undecided, since the lowest states are too close to rank with confidence.", "The gap depends on the order: in r²SCAN+U and on the same k-points, another state, with a net moment of 1.0 μB per formula unit, has a gap that is 0.08 eV narrower."]}, "run_times": {"this_property": ["HSE06 single point with band energies (32 atoms, 3×3×3 k-mesh, bands at 10 k-points, spin-polarised): 3.3 min on 16 vCPUs (Intel Xeon).", "r²SCAN+U single point with independent-particle optics (32 atoms, 96 k-points, 24-point k-mesh for the optics, 260 bands, k·p interpolation between the k-points, spin-polarised): 1.7 min on 16 vCPUs (AMD EPYC).", "r²SCAN+U single point with independent-particle optics (32 atoms, 96 k-points, 1 k-point for the optics, 84 empty bands, spin-polarised): 8.1 min on 16 vCPUs (Intel Xeon).", "Together these used 3.5 vCPU-hours."]}}